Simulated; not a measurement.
{"material": "amorphous Al₆₁Hf₃₄Si₅ oxide", "family": "amorphous high-κ oxides", "design": {"base": "Al", "second": "Si", "second_percent": 5, "third": "Hf", "third_percent": 34, "fourth": null, "fourth_percent": 0, "nitrogen": 0}, "nominal_atomic_percent": {"Al": 22.63, "Hf": 12.62, "O": 62.89, "Si": 1.86}, "method": "One cell of this glass, which learned potentials quenched from the melt and DFT then relaxed. One cell's values scatter about the glass's. Springs kept the hot anions from pairing. So fast a quench leaves more disorder than a real glass has, and the composition may really crystallise or unmix. VASP then calculated the cells in r²SCAN+rVV10 at one k-point, without spin. A cell counts as relaxed if no force is over 0.15 eV/Å. A learned potential proposes how the ions follow a strain or a field, and directions in which it slides are pinned. That can leave one cell's modulus a fifth too high. The moduli are Voigt's averages, an upper bound. Neighbours are counted within 1.32 times the cation's usual distance to its three nearest anions, and their means are over the cations. The mean bond length averages each kind of bond's median. The formation energy is from the elements' crystals and molecules, whose runs had their own cutoff and k-meshes, with no correction. The electrons' responses are plain r²SCAN's. The spectrum is of independent electrons on a finer mesh, with the empty bands raised by HSE06's shift. Tauc's line is fitted where α is 30,000 to 200,000 per cm, and no gap is given where it ends well below the cells' lowest transitions. The index is at 633 nm, from ε∞ in a finite field, with that spectrum's dispersion.", "check_against_measurements": {"summary": "Against measurements on dense films and bulk glasses of oxides and oxynitrides, this method's mean error, and its root-mean-square error in a change, were: density 1% low and 5% (45 cases); Young's modulus 18% low and 21% (29 cases); index 1% high and 3% (34 cases); dielectric constant κ 3% low and 37% (76 cases); Tauc gap 13% low and 23% (31 cases, and 1 with no value). Over amorphous materials of all sorts, they were 1% high and 2% for 50 bond lengths, and 1% high and 13% for 53 coordination numbers. No formation energy or thermal conductivity was compared.", "properties": {"density": {"bar": "met", "least_change_taken_as_resolved": "12%"}, "Young's modulus": {"bar": "missed, with an error in a change of 21% (23% among films), against a bar of 11% and 64% for predicting no change", "least_change_taken_as_resolved": "26%"}, "refractive index": {"bar": "missed, with an error in a change of 4.1% among films, against a bar of 3.5% and 19% for predicting no change", "least_change_taken_as_resolved": "7%"}, "dielectric constant κ": {"bar": "missed, with an error in a change of 37% (45% among films), against a bar of 15% and 90% for predicting no change", "least_change_taken_as_resolved": "57%"}, "Tauc gap": {"bar": "missed, with an error in a change of 23%, against a bar of 9% and 39% for predicting no change", "least_change_taken_as_resolved": "26%"}, "mean bond length": {"bar": "missed, with an error in a change of 2.7% among films, against a bar of 2% and 22% for predicting no change", "least_change_taken_as_resolved": "4%"}, "mean coordination number": {"bar": "missed, with an error in a change of 13% (15% among films), against a bar of 10% and 69% for predicting no change", "least_change_taken_as_resolved": "17%"}}}, "atoms_in_the_cell": {"Al": 22, "Hf": 12, "O": 61, "Si": 2}, "density_g_per_cm3": 5.687, "youngs_modulus_gpa": 141.412, "mean_coordination": 4.972, "mean_bond_length_angstrom": 1.914, "formation_energy_ev_per_atom": -3.386, "static_dielectric_constant": 11.851, "refractive_index": 1.837, "tauc_gap_ev": 5.978, "bulk_modulus_gpa": 133.5, "shear_modulus_gpa": 53.425, "electronic_dielectric_constant": 3.306, "hse06_gap_between_levels_at_gamma_ev": 5.984, "failures": [], "structure_from_the_learned_potential": {"cubic_cell_side_angstrom": 10.319, "positions_angstrom": {"Al": [[3.959, 3.996, 6.136], [1.693, 3.43, 8.224], [10.215, 0.365, 8.827], [1.045, 5.747, 2.715], [4.355, 6.87, 0.63], [5.903, 5.995, 4.928], [5.372, 9.848, 0.807], [8.827, 6.716, 5.064], [2.715, 9.205, 1.759], [8.052, 1.202, 0.407], [2.38, 4.796, 0.216], [6.155, 1.04, 8.79], [7.965, 3.894, 4.991], [3.289, 6.597, 6.86], [0.297, 1.032, 4.859], [10.081, 5.98, 9.767], [0.343, 0.901, 1.552], [7.914, 10.081, 6.468], [3.427, 1.863, 0.635], [5.618, 1.705, 5.937], [7.291, 6.595, 7.714], [0.584, 4.243, 5.366]], "Hf": [[0.069, 8.073, 7.682], [4.818, 3.901, 9.04], [7.19, 5.359, 0.362], [9.935, 8.153, 1.373], [4.798, 9.204, 4.436], [6.971, 7.778, 2.423], [2.876, 0.196, 7.132], [7.955, 0.559, 3.626], [8.995, 3.34, 8.207], [1.599, 8.258, 4.851], [6.036, 3.113, 2.611], [2.402, 3.262, 3.213]], "O": [[1.117, 4.934, 9.354], [6.524, 8.181, 7.844], [2.475, 4.899, 1.948], [8.854, 4.676, 9.714], [8.29, 6.877, 3.454], [1.074, 9.583, 1.411], [3.527, 8.175, 5.703], [4.843, 1.936, 9.574], [3.961, 7.407, 8.218], [9.038, 6.567, 8.005], [7.896, 4.298, 1.963], [0.758, 7.486, 3.193], [4.595, 9.99, 8.299], [9.358, 5.026, 5.011], [6.656, 0.822, 7.107], [4.169, 2.639, 2.102], [9.089, 9.72, 7.774], [9.421, 2.269, 1.235], [4.505, 5.675, 5.89], [7.075, 1.53, 1.914], [9.543, 0.166, 0.136], [8.989, 0.777, 5.482], [3.804, 3.225, 4.612], [8.376, 9.314, 2.307], [3.046, 4.631, 7.526], [1.577, 7.106, 6.685], [0.128, 7.76, 9.692], [5.573, 7.382, 3.98], [7.004, 9.557, 4.958], [2.81, 3.189, 9.841], [7.29, 6.38, 5.967], [0.257, 4.087, 2.692], [9.824, 8.039, 5.63], [5.665, 9.454, 2.49], [1.324, 9.754, 8.288], [2.987, 9.279, 3.5], [0.194, 2.086, 8.704], [5.167, 3.067, 7.031], [1.846, 1.869, 1.681], [3.716, 0.099, 0.863], [0.385, 3.954, 7.07], [5.768, 6.347, 1.537], [5.859, 3.86, 0.535], [10.086, 0.64, 3.234], [2.993, 7.588, 1.304], [6.455, 4.484, 4.211], [5.223, 8.286, 10.205], [7.684, 2.101, 9.203], [6.399, 5.413, 8.727], [1.405, 10.144, 5.581], [8.069, 7.21, 0.707], [0.136, 6.168, 1.213], [1.738, 5.166, 4.39], [1.057, 2.604, 4.756], [4.346, 0.479, 5.67], [3.892, 5.488, 10.007], [8.595, 2.754, 3.756], [6.716, 0.05, 10.16], [6.301, 1.814, 4.314], [7.888, 3.386, 6.619], [2.534, 2.017, 7.403]], "Si": [[5.098, 8.46, 8.55], [9.187, 3.408, 2.362]]}}, "structure_relaxed_by_dft": {"cubic_cell_side_angstrom": 10.323, "positions_angstrom": {"Al": [[3.959, 4.0, 6.132], [1.684, 3.436, 8.226], [10.219, 0.365, 8.832], [1.047, 5.746, 2.712], [4.358, 6.867, 0.644], [5.916, 5.999, 4.941], [5.367, 9.854, 0.802], [8.841, 6.717, 5.05], [2.705, 9.217, 1.766], [8.048, 1.198, 0.409], [2.371, 4.811, 0.207], [6.152, 1.041, 8.789], [7.969, 3.888, 4.996], [3.29, 6.592, 6.856], [0.308, 1.029, 4.864], [10.072, 5.985, 9.758], [0.334, 0.897, 1.552], [7.926, 10.101, 6.468], [3.432, 1.866, 0.631], [5.621, 1.706, 5.94], [7.304, 6.59, 7.722], [0.586, 4.24, 5.361]], "Hf": [[0.084, 8.079, 7.695], [4.818, 3.905, 9.05], [7.192, 5.355, 0.367], [9.932, 8.138, 1.381], [4.795, 9.212, 4.43], [6.974, 7.791, 2.426], [2.879, 0.198, 7.135], [7.964, 0.57, 3.626], [8.997, 3.348, 8.211], [1.604, 8.26, 4.848], [6.032, 3.118, 2.619], [2.407, 3.259, 3.2]], "O": [[1.109, 4.936, 9.343], [6.531, 8.17, 7.858], [2.478, 4.897, 1.942], [8.858, 4.665, 9.733], [8.337, 6.903, 3.429], [1.06, 9.58, 1.419], [3.53, 8.158, 5.681], [4.836, 1.936, 9.581], [3.959, 7.417, 8.207], [9.051, 6.563, 8.041], [7.891, 4.295, 1.964], [0.767, 7.48, 3.192], [4.6, 9.997, 8.31], [9.361, 5.023, 5.005], [6.658, 0.821, 7.109], [4.167, 2.634, 2.096], [9.097, 9.724, 7.773], [9.413, 2.258, 1.246], [4.517, 5.676, 5.896], [7.065, 1.535, 1.912], [9.54, 0.166, 0.131], [9.005, 0.789, 5.492], [3.82, 3.231, 4.604], [8.37, 9.332, 2.294], [3.033, 4.637, 7.512], [1.584, 7.114, 6.693], [0.138, 7.766, 9.702], [5.606, 7.396, 3.997], [7.013, 9.578, 4.959], [2.812, 3.202, 9.846], [7.312, 6.387, 5.967], [0.259, 4.086, 2.694], [9.835, 8.032, 5.642], [5.656, 9.46, 2.49], [1.326, 9.759, 8.293], [2.972, 9.31, 3.508], [0.191, 2.086, 8.71], [5.156, 3.06, 7.038], [1.842, 1.866, 1.673], [3.707, 0.099, 0.863], [0.375, 3.949, 7.064], [5.771, 6.343, 1.548], [5.848, 3.864, 0.536], [10.096, 0.642, 3.241], [3.011, 7.598, 1.335], [6.47, 4.497, 4.211], [5.222, 8.284, 10.216], [7.683, 2.107, 9.207], [6.406, 5.404, 8.728], [1.412, 10.147, 5.593], [8.071, 7.205, 0.706], [0.142, 6.16, 1.205], [1.739, 5.169, 4.388], [1.067, 2.604, 4.749], [4.35, 0.472, 5.68], [3.888, 5.5, 10.004], [8.594, 2.752, 3.761], [6.711, 0.053, 10.162], [6.306, 1.819, 4.319], [7.882, 3.39, 6.626], [2.529, 2.016, 7.417]], "Si": [[5.1, 8.459, 8.558], [9.187, 3.408, 2.366]]}}, "run_times": ["melt and quench on the learned potential PET-MAD-S 1.6 (with VASP's single points, to correct its pressure), 6 runs (97 to 102 atoms): 6,809 to 13,868 s each on 4 vCPUs (AMD EPYC).", "r²SCAN+rVV10 relaxation in VASP, 6 runs (97 to 102 atoms): 193 to 931 s each on 16 vCPUs (AMD EPYC, Intel Xeon).", "r²SCAN response to a field in VASP, 4 runs (97 to 102 atoms): 1,054 to 1,412 s each on 16 vCPUs (AMD EPYC, Intel Xeon).", "r²SCAN+rVV10 force constants in VASP, 4 runs (97 to 102 atoms): 514 to 905 s each on 16 vCPUs (AMD EPYC).", "r²SCAN+rVV10 elastic constants in VASP, 5 runs (97 to 102 atoms): 698 to 3,929 s each on 16 vCPUs (AMD EPYC, Intel Xeon).", "HSE06 levels in VASP, 4 runs (97 to 102 atoms): 99 to 198 s each on 16 vCPUs (AMD EPYC, Intel Xeon).", "r²SCAN optical spectrum in VASP, 4 runs (97 to 102 atoms): 380 to 571 s each on 16 vCPUs (AMD EPYC, Intel Xeon).", "r²SCAN+rVV10 elastic constants in VASP, with no result: 975 s on 16 vCPUs (AMD EPYC)."]}